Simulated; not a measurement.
{"formula": "Hf2CoIr", "space_group": "P4/mmm", "property": "magnetic ground state among collinear orders", "method": {"name": "r²SCAN", "program": "dft", "known_error": "On metals of V to Ni other than oxides and halides in our tests, it told rightly whether a magnet has a net moment or is an antiferromagnet in 82 of 96, made strong magnets' net moments 14% too large on average, and gave moments to 13 of 22 that have no magnetic order. Its competing phases and elements may have used any of our builds. Put on one zero, their energies agreed within 0.13 meV per atom in nine of ten, but about one magnetic run in fifty ended in another state."}, "notes": ["The moments are spins alone, and a site's is that within a sphere whose radius is about 0.4 of its atom's shortest bond.", "The values with spin–orbit coupling rest on a further run, with no atom moved and the spins started along c. All the others leave it out.", "The polarisation is averaged over about 0.1 eV.", "Moments that are too large can reverse the polarisation's sign, as they do in iron.", "r²SCAN puts the magnetic metals Cr, Fe and Co too low in energy beside many of their compounds, so one that has been made can seem unstable, most of all where that element is among its competing phases.", "In our tests r²SCAN made most magnetic metals' net moments too large, a few by over half. A weak moment can be several times too large, and even a large one may not be real."], "caution": "Some of these results are doubtful; see the notes after them.", "values": {"magnetic_order": "ferromagnetic", "kind_of_order_is_decided_in_this_method": true, "net_moment_μB_per_formula_unit": 1.6, "magnetisation_T": 0.28, "site_moments_μB": {"Hf": -0.03, "Co": 1.67, "Ir": 0.17}, "spin_polarisation_at_fermi_level_percent": 51, "with_spin_orbit": {"sizes_of_spin_moments_μB": {"Co": 1.67, "Ir": 0.16}, "net_spin_moment_μB_per_formula_unit": 1.61}, "without_it_on_the_same_k_points": {"sizes_of_spin_moments_μB": {"Co": 1.67, "Ir": 0.17}, "net_spin_moment_μB_per_formula_unit": 1.59}, "list_of_orders": [{"order": "parallel spins", "energy_meV_per_magnetic_atom": 0}, {"order": "spins opposed in none of the Co–Co pairs at 3.26 Å and 1/4 at 4.54 Å", "energy_meV_per_magnetic_atom": 25}, {"order": "spins opposed in half of the Co–Co pairs at 3.26 Å and none at 4.54 Å", "energy_meV_per_magnetic_atom": 31}, {"order": "spins opposed in half of the Co–Co pairs at 3.26 Å and all at 4.54 Å", "energy_meV_per_magnetic_atom": 35}, {"order": "spins opposed in all of the Co–Co pairs at 3.26 Å and half at 4.54 Å", "energy_meV_per_magnetic_atom": 52}]}, "structure": {"cell": {"a": 4.542, "c": 3.262}, "sites": [["Hf", "2e", 0, 0.5, 0.5], ["Co", "1a", 0, 0, 0], ["Ir", "1c", 0.5, 0.5, 0]], "relaxed_in": "r²SCAN", "starting_structure": "a calculated one from the Open Quantum Materials Database"}, "ground_state": {"method": "r²SCAN", "program": "dft", "energy_above_hull_meV_per_atom": 7}, "notes_on_the_results": {"notes": ["By their coarse meshes of k-points, the list's energies can be several meV off.", "The crystal lies 7 meV per atom above another structure of this formula, one from the Materials Project in space group Fm-3m.", "This is the lowest state found from 11 collinear starts. The list's distances and energies, per Co, are from rougher runs with fewer k-points, on the structure relaxed from parallel spins. With the two compared states relaxed and with the full k-points, the best other state (spins opposed in none of the pairs at 3.26 Å and half at 4.54 Å) lies 17.7 meV per Co higher. The list leaves out further states, from +38 up.", "The best other state, which lay at +46 meV per Co in the rougher runs, has relaxed into a structure that differs from the ground state's by a strain of up to 3.1%. A start with parallel spins that is relaxed from there reaches no clearly lower form."]}}